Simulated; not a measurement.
{"formula": "BiCu(PO4)2", "space_group": "P2_1/m", "property": "magnetic ground state among collinear orders", "method": {"name": "r²SCAN+U (U = 3 eV on Cu)", "program": "dft", "known_error": "It can choose the wrong order, or give one to a crystal that really has none, and on three antiferromagnets of divalent Cu in our tests, r²SCAN with a U made the strongest coupling 1.3 to 1.9 times the measured one. Its competing phases and elements may have used any of our builds. Put on one zero, their energies agreed within 0.13 meV per atom in nine of ten, but about one magnetic run in fifty ended in another state."}, "notes": ["The moments are spins alone, and a site's is that within a sphere whose radius is about 0.4 of its atom's shortest bond.", "A label such as O1 counts that element's sites, in the structure's order.", "The values with spin–orbit coupling rest on a further run, with no atom moved and the spins started along c. All the others leave it out."], "caution": "Some of these results are doubtful; see the notes after them.", "structure": {"cell": {"a": 4.934, "b": 6.313, "c": 9.976, "beta": 96.77}, "sites": [["Bi", "2e", 0.098, 0.25, 0.2994], ["Cu", "2e", 0.3483, 0.25, 0.7981], ["P", "2e", 0.6053, 0.25, 0.095], ["P", "2e", 0.8306, 0.25, 0.5924], ["O", "2e", 0.1396, 0.25, 0.6256], ["O", "2e", 0.3033, 0.25, 0.1174], ["O", "2e", 0.6243, 0.25, 0.9448], ["O", "2e", 0.7638, 0.25, 0.438], ["O", "4f", 0.3061, 0.5601, 0.3437], ["O", "4f", 0.2343, 0.5596, 0.8317]], "relaxed_in": "r²SCAN+U (U = 3 eV on Cu)", "starting_structure": "a calculated one from the Materials Project"}, "values": {"magnetic_order": "antiferromagnetic", "kind_of_order_is_decided_in_this_method": true, "net_moment_μB_per_formula_unit": 0.0, "site_moments_μB": {"Cu": [0.74, -0.74], "O1": [0.04, -0.04], "O3": [0.04, -0.04], "O6": [0.04, -0.04]}, "with_spin_orbit": {"sizes_of_spin_moments_μB": {"Cu": 0.74}}, "without_it_on_the_same_k_points": {"sizes_of_spin_moments_μB": {"Cu": 0.74}}, "list_of_orders": [{"order": "the ground state's order (spins opposed in all of the Cu–Cu pairs at 4.93 Å, all at 5.20 Å and all at 7.05 Å)", "energy_meV_per_magnetic_atom": -6.8}, {"order": "spins opposed in none of the Cu–Cu pairs at 4.93 Å, half at 5.20 Å and half at 7.05 Å", "energy_meV_per_magnetic_atom": -6.1}, {"order": "spins opposed in all of the Cu–Cu pairs at 4.93 Å, half at 5.20 Å and half at 7.05 Å", "energy_meV_per_magnetic_atom": -5.6}, {"order": "spins opposed in all of the Cu–Cu pairs at 4.93 Å, all at 5.20 Å and none at 7.05 Å", "energy_meV_per_magnetic_atom": -4.9}, {"order": "parallel spins", "energy_meV_per_magnetic_atom": 0}]}, "ground_state": {"method": "r²SCAN+U", "program": "dft", "energy_above_hull_meV_per_atom": 105}, "notes_on_the_results": {"notes": ["By their coarse meshes of k-points, the list's energies can be several meV off.", "Spins are opposed in all of the Cu–Cu pairs at 4.93 Å and in all at 5.20 Å. The spins form alternating (102) layers, 3.3 Å apart.", "This is the lowest state found from 16 collinear starts. The list's distances and energies, per Cu, are from rougher runs with fewer k-points, on the structure relaxed from parallel spins. With the full k-points, and relaxed only where that promised a gain, this state lies 4.7 meV per Cu below parallel spins. Relaxing this order promised next to no gain, so its structure is the one to which the parallel start relaxed. The list leaves out further states, from −4.5 up.", "The electrons with a U may settle in several states, and this is the lowest that a search found in this cell.", "The ground state's Fermi level lies about 0.5 eV below a gap of about 1.4 eV, with 4 holes between them for every 48 atoms.", "The crystal comes out as a metal with its U, which suits insulators: a U favours moments, and an order of charges or orbitals that would open a gap can be missed."]}}